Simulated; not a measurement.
{"formula": "La3MgAlS7", "space_group": "P6_3", "property": "point defect", "of": {"defect": "La on Mg's site"}, "method": {"name": "HSE06 supercell at one k-point, with the atoms held where r²SCAN left them after a search in PBEsol, and corrected for its size", "program": "VASP 6.6.1, with our DFT code for the band gap and the permittivities, and pydefect 0.10.1 for the correction"}, "notes": ["Charges from +1 to −3 were calculated, in a supercell of 48 atoms whose images lie 10.3 Å apart. There, at one mean-value k-point, away from Γ, VASP relaxed 19 defect structures with PBEsol, and then, with r²SCAN, the best at each charge that the defect held. A relaxation stops, often at its first step in the second functional, once it is predicted to gain under 4 meV more in the first or 8 meV in the second, and that gain is counted. One that runs out of steps may have up to 50 meV left. The size correction (after Kumagai and Oba) uses a static permittivity of 15.4 to 20.0 by axis.", "Where La has a partly filled d or f shell, its levels are less sure, since its structures and spins come from semilocal functionals, and a hybrid too can misplace such a shell. Much of the conduction-band bottom lies on La, whose 4f levels r²SCAN misplaces, so the defect's levels are less sure than usual.", "Each charge's spin was chosen at a k-point that splits degenerate levels, and in PBEsol unless another came close there, so a higher one may be the true one. Only the nearest neighbours are listed, so longer bonds may be left out.", "The remaining notes are on the crystal's structure and ground state.", "The gap in r²SCAN is typically 20 to 30% too narrow, by our tests."], "caution": "Some of these results are doubtful; see the notes after them.", "structure": {"cell": {"a": 10.251, "c": 6.116}, "sites": [["La", "6c", 0.1396, 0.376, 0], ["Mg", "2a", 0, 0, 0.2909], ["Al", "2b", "1/3", "2/3", 0.4201], ["S", "2b", "1/3", "2/3", 0.7834], ["S", "6c", 0.0886, 0.234, 0.5473], ["S", "6c", 0.1031, 0.5833, 0.2743]], "relaxed_in": "r²SCAN", "starting_structure": "a calculated one from the Materials Project"}, "values": {"host_band_gap_eV": 3.37, "stable_charges": null, "transition_levels": [{"charges": "+1/0", "above_valence_band_eV": null, "below_conduction_band_eV": null}, {"charges": "0/-1", "above_valence_band_eV": null, "below_conduction_band_eV": null}]}, "ground_state": {"method": "r²SCAN", "program": "our DFT code", "energy_above_hull_meV_per_atom": 0, "magnetic_order": "none"}, "notes_on_the_results": {"notes": ["VASP then ran HSE06 on six of the defect's structures and on the perfect cell, with the atoms held. Those are the states that were stable in r²SCAN or might become so, with any other spin that lay lowest in PBEsol but that neither of the two could hold, and the hybrid hasn't tested any other charge. The valence-band top is the perfect cell's highest level, moved by r²SCAN's step from its k-point to the true top, and the gap of 3.4 eV is HSE06's by our DFT code.", "The study in r²SCAN has these doubts. At a charge of 0 the electron settles on La, whose empty 4f levels r²SCAN puts too low, so that charge's energy and levels aren't settled. At a charge of −1 the electron settles on La, whose empty 4f levels r²SCAN puts too low, so that charge's energy and levels aren't settled. Whether a charge more negative than 0 is stable isn't known, since that turns on an energy that this method can't give. The hybrid ran only on its structures, so a level beside a charge of 0 and −1 isn't settled here either.", "As the Fermi level rises through the gap, the defect's charge seems to go from +1 to 0, then −1. (+1/0) isn't settled, and came out 2.85 eV above the valence-band top and 0.52 eV below the conduction-band bottom. (0/−1) isn't settled, and came out 3.09 eV above the valence-band top and 0.28 eV below the conduction-band bottom.", "Counting from the valence-band top, the study from r²SCAN's energies, in the same gap, has (+1/0) at 2.73 eV; (0/−1) unsettled at 3.11 eV. That study's energy at a charge of 0 isn't plain r²SCAN's, whose self-interaction tends to spread a carrier. The trapped electron's energy is taken from its orbital, as calculated in the same structure without that carrier. Not all of that study's levels are settled.", "At a charge of +1, it has 6 S at 2.79 Å and 2 Mg at 3.19 Å, where Mg had 6 S at 2.57 to 2.62 Å and 2 Mg at 3.06 Å. At a charge of 0, with one unpaired electron and 64% of the atoms' spin on two La, it has 6 S at 2.78 to 2.81 Å and 2 Mg at 3.19 Å, where Mg had 6 S at 2.57 to 2.62 Å and 2 Mg at 3.06 Å. At a charge of −1, with two unpaired electrons and 39% of the atoms' spin on one La, it has 6 S at 2.82 Å and 2 Mg at 3.19 Å, where Mg had 6 S at 2.57 to 2.62 Å and 2 Mg at 3.06 Å.", "With self-interaction taken out, the study in r²SCAN traps an electron 0.64 eV from the conduction-band bottom, at a charge of 0. Methods can differ by half an eV or more on such a carrier, even on one structure.", "HSE06 often makes so wide a gap too narrow, by a few tenths of an eV or, in the widest, by over 2 eV, so levels may lie further from one edge or both than is given, and one just inside the true gap may be missed."], "on_the_method": {"known_error": "This sort of defect wasn't checked systematically, but donors' levels deeper than 0.1 eV were 0.3 eV from measured ones on average, and anion vacancies' 0.5 eV."}}, "run_times": {"this_property": ["Our DFT code, r²SCAN single point (24 atoms, 36 k-points): 25 s on 4 vCPUs (Intel Xeon).", "Our DFT code, HSE06 single point with band energies (24 atoms, 36 k-points, bands at 1 k-point): 2.5 min on 32 vCPUs (Intel Xeon).", "Our DFT code, r²SCAN single point with band energies (24 atoms, 45 k-points, bands at 4 k-points): 27 s on 4 vCPUs (Intel Xeon).", "Our DFT code, r²SCAN DFPT Γ-point phonons, permittivity and Born charges with their ground state (24 atoms, 36 k-points, further k-points of its own for the field's response): 2.2 min on 16 vCPUs (AMD EPYC).", "pydefect, finite-size charge corrections, 35 runs: 2 to 4 s each on 4 vCPUs, summing to 77 s.", "Its runs, timed or not, include those on the perfect crystal, and the semilocal search for the defect's structures."]}}